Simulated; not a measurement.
{"formula": "In3O4F", "space_group": "Cc", "property": "band gap under pressure", "method": {"name": "r²SCAN, from cells of slightly less and more volume with the shape and atoms relaxed, at 0 K", "program": "dft", "known_error": "In our tests of r²SCAN on nine mostly stiff crystals without moments, the gap's dE/d ln V was on average 1.0 eV from the measured one and its dE/dP 7 meV per GPa, though a soft crystal's error per GPa can be many times that."}, "notes": ["The remaining notes are on the crystal's structure and ground state.", "The gap of an oxide of Zn, Cd, In or tetravalent Sn in r²SCAN is often half the real one."], "values": {"gap_slope_with_pressure_meV_per_GPa": 38.9, "gap_slope_with_log_volume_eV": -5.41, "least_direct_gap_slope_with_log_volume_eV": -5.41, "hydrostatic_bulk_modulus_GPa": 139}, "structure": {"cell": {"a": 11.121, "b": 5.526, "c": 7.474, "beta": 110.4}, "sites": [["In", "4a", 0, 0.004, 0], ["In", "4a", 0.1108, 0.4925, 0.2129], ["In", "4a", 0.3568, 0.0183, 0.2698], ["O", "4a", 0.0608, 0.3426, 0.4391], ["O", "4a", 0.1789, 0.1661, 0.1466], ["O", "4a", 0.4058, 0.1678, 0.5511], ["O", "4a", 0.4883, 0.3032, 0.2424], ["F", "4a", 0.298, 0.3435, 0.8416]], "relaxed_in": "r²SCAN", "starting_structure": "a calculated one from the Alexandria database"}, "ground_state": {"method": "r²SCAN", "program": "dft", "energy_above_hull_meV_per_atom": 84, "band_gap_eV": 1.78, "magnetic_order": "none"}, "notes_on_the_results": {"notes": ["With 2% less and more volume (steps of 0.02 in ln V), and the shape and atoms relaxed, the pressure changes by +2.90 and −2.67 GPa, which is a bulk modulus of 139 GPa. Each 1% of volume changes a by 0.42%, b by 0.26% and c by 0.38%, and the angles too.", "The r²SCAN gap changes by +108 meV when squeezed and by −109 meV when stretched, so dE/d ln V is −5.41 eV and dE/dP is 38.9 meV per GPa.", "The gap stays direct, so the least direct gap has nearly the same slope."]}, "run_times": {"this_property": ["r²SCAN relaxation in a fixed cell, 9 runs (16 atoms, 200 k-points): from 17 s (2 steps) to 36 s (4 steps) on 16 vCPUs (AMD EPYC), summing to 3.7 min.", "r²SCAN single point with band energies, 3 runs (16 atoms, 48 k-points, bands at 52 k-points): 10 to 11 s each on 16 vCPUs (AMD EPYC), summing to 32 s.", "Together these used 67 vCPU-minutes."]}}